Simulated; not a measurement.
{"series": "an adatom's exchange into the top layer, as the dopant changes (its sublattice: cation sites; crystal: AlN; face: (11-20); cover: none)", "what_changes": "the dopant", "about": "These values are gathered from the members' own records, and the series may have further members that aren't given here. A pair of members is compared in the methods that have both. The methods disagree on it if two put it in opposite orders, each by more than any stated margin, and it's otherwise too close to tell if one is within that margin. Signs are counted likewise. A percentage is null where the mean size is within the margin. Agreement between methods doesn't show that they're right.", "quantities": [{"quantity": "the barrier from the lowest earlier minimum on the surface to the saddle, in eV", "methods_and_checks": ["Plane-wave PAW DFT on slabs in the DFT code, with no zero-point terms. A learned potential proposed the structures, r²SCAN+rVV10 converged them, and any other method is a single point on those. This sort of step hasn't been checked against measurements. Where 17 of our saddles' energies from the gas were set against experiments, mostly for small molecules on silicon and metals, r²SCAN+rVV10 was off by 0.38 eV on average (70% of their mean size), and too low in 16. On the same structures the error was 0.30 eV (55%) in rev-vdW-DF2, 0.28 eV (51%) in RPBE. RPBE has no dispersion term, so can put a state that dispersion binds, as it does a large adsorbed molecule, far too high. The methods' agreement is therefore also counted without it."], "members": [{"member": "Be", "r²SCAN+rVV10": 1.22, "HSE06-D3(BJ)": 1.16, "rev-vdW-DF2": 1.1, "RPBE": 1.04, "ωB97M-V": 1.21}, {"member": "Ga", "r²SCAN+rVV10": 2.8, "HSE06-D3(BJ)": 2.88, "rev-vdW-DF2": 2.7, "RPBE": 2.63}, {"member": "Ge", "note": "Its own record lists a doubt. ", "r²SCAN+rVV10": 2.63, "HSE06-D3(BJ)": 2.67, "rev-vdW-DF2": 2.53, "RPBE": 2.5}, {"member": "In", "r²SCAN+rVV10": 3.39, "HSE06-D3(BJ)": 3.44, "rev-vdW-DF2": 3.2, "RPBE": 3.27}, {"member": "Mg", "r²SCAN+rVV10": 1.54, "HSE06-D3(BJ)": 1.69, "rev-vdW-DF2": 1.58, "RPBE": 1.46, "ωB97M-V": 1.74}, {"member": "Sc", "note": "No path was found."}, {"member": "Si", "note": "Its own record lists a doubt. The program warned of one of its states in rev-vdW-DF2 and RPBE.", "r²SCAN+rVV10": 1.58, "HSE06-D3(BJ)": 1.7, "rev-vdW-DF2": 1.63, "RPBE": 1.58}, {"member": "Zn", "r²SCAN+rVV10": 2.72, "HSE06-D3(BJ)": 2.79, "rev-vdW-DF2": 2.69, "RPBE": 2.69, "ωB97M-V": 2.83}], "agreement": {"margin": 0.03, "all methods but RPBE": {"on_each_member's_sign": {"agree": 7, "disagree": 0}, "on_each_pair's_order": {"agree": 19, "disagree": 0, "too_close_to_tell": 2}}, "all methods": {"on_each_member's_sign": {"agree": 7, "disagree": 0}, "on_each_pair's_order": {"agree": 19, "disagree": 1, "too_close_to_tell": 1}}, "HSE06-D3(BJ) against r²SCAN+rVV10": {"on_each_member's_sign": {"agree": 7, "disagree": 0}, "on_each_pair's_order": {"agree": 20, "disagree": 0, "too_close_to_tell": 1}, "mean_difference": 0.0643, "mean_absolute_difference_as_percent_of_the_mean_size": 3.6, "mean_absolute_difference_in_changes_between_members_as_percent_of_their_mean_size": 8.1}, "rev-vdW-DF2 against r²SCAN+rVV10": {"on_each_member's_sign": {"agree": 7, "disagree": 0}, "on_each_pair's_order": {"agree": 20, "disagree": 0, "too_close_to_tell": 1}, "mean_difference": -0.0643, "mean_absolute_difference_as_percent_of_the_mean_size": 4.0, "mean_absolute_difference_in_changes_between_members_as_percent_of_their_mean_size": 10.9}, "ωB97M-V against r²SCAN+rVV10": {"on_each_member's_sign": {"agree": 3, "disagree": 0}, "on_each_pair's_order": {"agree": 3, "disagree": 0}, "mean_difference": 0.1, "mean_absolute_difference_as_percent_of_the_mean_size": 5.8, "mean_absolute_difference_in_changes_between_members_as_percent_of_their_mean_size": 14.0}, "RPBE against r²SCAN+rVV10": {"on_each_member's_sign": {"agree": 7, "disagree": 0}, "on_each_pair's_order": {"agree": 20, "disagree": 1}, "mean_difference": -0.101, "mean_absolute_difference_as_percent_of_the_mean_size": 4.5, "mean_absolute_difference_in_changes_between_members_as_percent_of_their_mean_size": 8.6}}}, {"quantity": "the largest rise on the whole way from the reactants to the products, any desorption included, in eV", "methods_and_checks": ["Plane-wave PAW DFT on slabs in the DFT code, with no zero-point terms. A learned potential proposed the structures, r²SCAN+rVV10 converged them, and any other method is a single point on those. This sort of step hasn't been checked against measurements. Where 17 of our saddles' energies from the gas were set against experiments, mostly for small molecules on silicon and metals, r²SCAN+rVV10 was off by 0.38 eV on average (70% of their mean size), and too low in 16. On the same structures the error was 0.30 eV (55%) in rev-vdW-DF2, 0.28 eV (51%) in RPBE. RPBE has no dispersion term, so can put a state that dispersion binds, as it does a large adsorbed molecule, far too high. The methods' agreement is therefore also counted without it."], "members": [{"member": "Be", "r²SCAN+rVV10": 1.22, "HSE06-D3(BJ)": 1.16, "rev-vdW-DF2": 1.1, "RPBE": 1.04, "ωB97M-V": 1.21}, {"member": "Ga", "r²SCAN+rVV10": 2.8, "HSE06-D3(BJ)": 2.88, "rev-vdW-DF2": 2.7, "RPBE": 2.63}, {"member": "Ge", "note": "Its own record lists a doubt. ", "r²SCAN+rVV10": 2.63, "HSE06-D3(BJ)": 2.67, "rev-vdW-DF2": 2.53, "RPBE": 2.5}, {"member": "In", "r²SCAN+rVV10": 3.39, "HSE06-D3(BJ)": 3.44, "rev-vdW-DF2": 3.2, "RPBE": 3.27}, {"member": "Mg", "r²SCAN+rVV10": 1.54, "HSE06-D3(BJ)": 1.69, "rev-vdW-DF2": 1.58, "RPBE": 1.46, "ωB97M-V": 1.74}, {"member": "Sc", "note": "No path was found."}, {"member": "Si", "note": "Its own record lists a doubt. The program warned of one of its states in rev-vdW-DF2 and RPBE.", "r²SCAN+rVV10": 1.58, "HSE06-D3(BJ)": 1.7, "rev-vdW-DF2": 1.63, "RPBE": 1.58}, {"member": "Zn", "r²SCAN+rVV10": 2.72, "HSE06-D3(BJ)": 2.79, "rev-vdW-DF2": 2.69, "RPBE": 2.69, "ωB97M-V": 2.83}], "agreement": {"margin": 0.03, "all methods but RPBE": {"on_each_member's_sign": {"agree": 7, "disagree": 0}, "on_each_pair's_order": {"agree": 19, "disagree": 0, "too_close_to_tell": 2}}, "all methods": {"on_each_member's_sign": {"agree": 7, "disagree": 0}, "on_each_pair's_order": {"agree": 19, "disagree": 1, "too_close_to_tell": 1}}, "HSE06-D3(BJ) against r²SCAN+rVV10": {"on_each_member's_sign": {"agree": 7, "disagree": 0}, "on_each_pair's_order": {"agree": 20, "disagree": 0, "too_close_to_tell": 1}, "mean_difference": 0.0643, "mean_absolute_difference_as_percent_of_the_mean_size": 3.6, "mean_absolute_difference_in_changes_between_members_as_percent_of_their_mean_size": 8.1}, "rev-vdW-DF2 against r²SCAN+rVV10": {"on_each_member's_sign": {"agree": 7, "disagree": 0}, "on_each_pair's_order": {"agree": 20, "disagree": 0, "too_close_to_tell": 1}, "mean_difference": -0.0643, "mean_absolute_difference_as_percent_of_the_mean_size": 4.0, "mean_absolute_difference_in_changes_between_members_as_percent_of_their_mean_size": 10.9}, "ωB97M-V against r²SCAN+rVV10": {"on_each_member's_sign": {"agree": 3, "disagree": 0}, "on_each_pair's_order": {"agree": 3, "disagree": 0}, "mean_difference": 0.1, "mean_absolute_difference_as_percent_of_the_mean_size": 5.8, "mean_absolute_difference_in_changes_between_members_as_percent_of_their_mean_size": 14.0}, "RPBE against r²SCAN+rVV10": {"on_each_member's_sign": {"agree": 7, "disagree": 0}, "on_each_pair's_order": {"agree": 20, "disagree": 1}, "mean_difference": -0.101, "mean_absolute_difference_as_percent_of_the_mean_size": 4.5, "mean_absolute_difference_in_changes_between_members_as_percent_of_their_mean_size": 8.6}}}, {"quantity": "the reaction energy, in eV"}]}